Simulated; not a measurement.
{"formula": "LiTlS", "space_group": "P4/nmm", "property": "point defect", "of": {"defect": "Tl on S's site"}, "method": {"name": "r²SCAN+rVV10 supercell at one k-point, searched from several starting structures in PBEsol, corrected for its size, and set against HSE06's band edges", "program": "VASP 6.6.1, with our DFT code for the band edges and the permittivity, and pydefect 0.10.1 for the correction"}, "notes": ["Charges from +3 to −3 were calculated, in a supercell of 48 atoms whose images lie 11.1 Å apart. There, at one mean-value k-point, away from Γ, VASP relaxed 22 defect structures with PBEsol, and then, with r²SCAN+rVV10, the best at each charge that the defect held. A relaxation stops, often at its first step in the second functional, once it is predicted to gain under 4 meV more in the first or 8 meV in the second, and that gain is counted. One that runs out of steps may have up to 50 meV left. The size correction (after Kumagai and Oba) uses a static permittivity of 12 to 83 by axis.", "The remaining notes are on the crystal's structure and ground state.", "The gap in r²SCAN+rVV10 is typically 20 to 30% too narrow, by our tests.", "With spin–orbit coupling a gap in r²SCAN+rVV10 is usually too narrow, so it needn't be nearer the real one than the gap without."], "caution": "Some of these results are doubtful; see the notes after them.", "structure": {"origin_choice": 2, "cell": {"a": 3.919, "c": 8.35}, "sites": [["Li", "2a", 0.75, 0.25, 0], ["Tl", "2c", 0.25, 0.25, 0.3427], ["S", "2c", 0.25, 0.25, 0.8288]], "relaxed_in": "r²SCAN+rVV10", "starting_structure": "a calculated one, made by putting other elements into a structure from the Materials Project or the Crystallography Open Database and relaxing it with the learned potential PET-OMat"}, "values": {"host_band_gap_eV": 1.51, "stable_charges": [3, 2, 1, -1], "further_charges_may_be_stable": true, "transition_levels": [{"charges": "+3/+2", "above_valence_band_eV": 0.93, "below_conduction_band_eV": 0.58}, {"charges": "+2/+1", "above_valence_band_eV": 1.14, "below_conduction_band_eV": 0.36}, {"charges": "+1/-1", "above_valence_band_eV": 1.5, "below_conduction_band_eV": 0.01}], "formation_energy_with_fermi_level_at_valence_band_top_eV": {"+3": -0.99, "+2": -0.06, "+1": 1.08, "0": 2.58, "-1": 4.08, "-2": 5.78, "-3": 7.56}, "formation_energy_with_fermi_level_in_mid_gap_eV": null, "growth_for_these_energies": {"favours_the_defect": "most", "chemical_potentials_from_elements_at_0_K_eV": {"Tl": 0.0, "S": -1.25}, "in_equilibrium_with": ["the phases into which the crystal would decompose, in its place", "elemental Tl", "solid Tl₂S from the Materials Project"]}, "opposite_growth": {"chemical_potentials_from_elements_at_0_K_eV": {"Tl": -0.57, "S": -0.11}, "in_equilibrium_with": ["the phases into which the crystal would decompose, in its place", "solid Li₂S from the Materials Project", "solid Tl₂S from the Materials Project", "solid LiTlS₂ (structure by analogy)"], "adds_to_formation_energy_eV": 1.72}, "unpaired_electrons": {"+3": 0, "+2": 1, "+1": 0, "-1": null}, "capture_of_a_carrier": {"charge_before": 2, "captures": "hole", "zero_phonon_line_eV": 0.93, "relaxation_energy_eV": 0.31, "mean_phonon_energy_meV": 26, "huang_rhys_factor": null, "classical_barrier_to_nonradiative_capture_eV": 0.3, "emission_peak_if_radiative_eV": 0.61, "emission_width_at_300_K_eV": 0.31}}, "ground_state": {"method": "r²SCAN+rVV10", "program": "our DFT code", "energy_above_hull_meV_per_atom": 34, "magnetic_order": "none"}, "notes_on_the_results": {"notes": ["Aligned by the mean electrostatic potential, HSE06's valence-band top lies 0.24 eV below r²SCAN+rVV10's, and its conduction-band bottom 0.06 eV above r²SCAN+rVV10's, whose gap is 1.21 eV with the supercell's settings. These values leave out spin–orbit coupling, which narrows the ground state's gap by 0.15 eV. Unless it is said below, a deep level stays put while those edges move, so its depth changes by that edge's shift.", "The level (+1/−1) takes more than one electron at once, but there the charge 0 lies 0.00 eV higher, so near that a negative U isn't shown.", "At a charge of −1, it has 4 Li at 2.99 to 3.29 Å, 5 Tl at 3.08 to 3.36 Å and 1 S at 3.45 Å, where S had 4 Li at 2.43 Å and 4 Tl at 3.12 Å, and lies 0.9 Å off the site. At a charge of +1, it has 4 Li at 2.94 to 3.54 Å, 5 Tl at 3.12 to 3.52 Å and 1 S at 3.24 Å, where S had 4 Li at 2.43 Å and 4 Tl at 3.12 Å, and lies 1.0 Å off the site, and one Tl atom has moved 0.9 Å away from the defect's site. At a charge of +2, with one unpaired electron, it has 4 Li at 2.95 to 3.52 Å, 5 Tl at 3.13 to 3.57 Å and 1 S at 3.19 Å, where S had 4 Li at 2.43 Å and 4 Tl at 3.12 Å, and lies 0.9 Å off the site, and one Tl atom has moved 0.8 Å away from the defect's site. At a charge of +3, it has 5 Tl at 3.18 to 3.33 Å, 4 Li at 3.33 to 3.38 Å and 1 S at 3.69 Å, where S had 4 Li at 2.43 Å and 4 Tl at 3.12 Å, and lies 0.9 Å off the site.", "These energies put the crystal 34 meV per atom above its competing phases of other formulas, so it is taken as level with them, which narrows the chemical potentials' range or fixes them.", "At a charge of +2 the defect can capture a hole from the valence-band top, which frees 0.93 eV. The atoms then move, by 14.5 amu^½ Å in mass-weighted distance, and give 0.31 eV to phonons, so the emission peaks at 0.61 eV. Of that relaxation, 0.14 eV is the correction for the cell's size, mostly for the ions' polarisation beyond it. The motion and its forces are only those within the cell. By the forces that set off that motion, the phonons' mean energy is 26 meV, and so the Huang–Rhys factor is 12. That makes the band 0.21 eV wide at half its height in the cold, and 0.31 eV at 300 K. The two states' parabolas cross 0.30 eV up, which is the classical barrier to capture without light. Any error in HSE06's gap passes into these energies. Stiff modes rule the phonons' mean energy, and far softer ones the atoms' motion, so that Huang–Rhys factor can't be trusted. In our tests in GaN, this method's emission peaks were 0.15 to 0.9 eV too low.", "The spin isn't settled, since with two unpaired electrons the charge of −1 lies only about 0.08 eV higher than with none. Not every starting structure settled in the search for a distortion that traps an electron at a charge of +1, so a lower state at a charge of 0 may have been missed.", "These numbers aren't settled, and are only for information. In mid-gap the formation energy came out at 1.27 eV.", "With the Fermi level less than 0.33 eV above the valence-band top its energy is below zero, so it would form until it had pushed the Fermi level back.", "The level (+1/−1) lies so near the conduction-band bottom that the charge −1 may not be stable. The charge +2 is stable by only 0.11 eV, which is within this method's error, so it may not be stable at all. No charge more positive than +3 was calculated, though it may reach one, so a level may be missing, and the formation energy too high. Each charge's spin was chosen at a k-point that splits degenerate levels, and in PBEsol unless another came close there, so a higher one may be the true one. Only the nearest neighbours are listed, so longer bonds may be left out."], "on_the_method": {"known_error": "This sort of defect wasn't checked systematically, but donors' levels deeper than 0.1 eV were 0.4 eV from measured ones on average, and anion vacancies' 0.6 eV; formation energies were 0.5 eV off for Schottky and Frenkel pairs, nearly all in halides, and a like calculation of neutral oxygen vacancies was 0.8 eV off."}}, "run_times": {"this_property": ["Our DFT code, r²SCAN single point, 2 runs (6 atoms): 5 s (64 k-points) and 7 s (294 k-points) on 4 vCPUs (Intel Xeon).", "Our DFT code, r²SCAN single point with band energies, 4 runs (6 atoms): from 5 s (64 k-points, bands at 20 k-points) to 8 s (64 k-points, bands at 64 k-points) on 4 vCPUs (Intel Xeon), summing to 24 s.", "Our DFT code, HSE06 single point with band energies (6 atoms, 128 k-points, bands at 4 k-points): 35 s on 16 vCPUs (Intel Xeon).", "Our DFT code, r²SCAN DFPT Γ-point phonons, permittivity and Born charges with their ground state (6 atoms, 128 k-points, further k-points of its own for the field's response): 31 s on 16 vCPUs (Intel Xeon).", "Our DFT code, r²SCAN DFPT Γ-point phonons with their ground state (6 atoms, 432 k-points): 33 s on 16 vCPUs (Intel Xeon).", "pydefect, finite-size charge corrections, 29 runs: 2 to 4 s each on 4 vCPUs (AMD EPYC), summing to 74 s.", "Its runs, timed or not, include those on the perfect crystal, and any on an element, but not those behind its hull of competing phases."]}}